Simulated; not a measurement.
{"formula": "KCoF3", "space_group": "Pm-3m", "property": "the electronic and static permittivities, Born charges and optical vibrations at Γ", "method": {"name": "the dielectric response, starting from the crystal as relaxed in revPBE", "program": "our DFT code", "in_general": "Perturbation theory gives the electronic permittivity and, except in most magnets, the Born charges. Where it can't take the ground state's functional, another stands in. Harmonic vibrations give the ions' part. Against measurements, r²SCAN's electronic permittivity was typically 5% off (HSE06's 2%), at worst 31% high or 66% low, and the top frequency 3%. Across 120 crystals, r²SCAN's static permittivity was typically 4% off below 20, and 21% above. Our DFT code gives the electrons' response and force constants. A repeat uses VASP. Our own scripts take slopes where runs give only forces or Berry phases, impose symmetry and sum rules, find the modes, and apply Gonze and Lee's formulas."}, "values": {"electronic_permittivity": null, "static_permittivity": null, "refractive_index": null, "birefringence": null, "lowest_optical_vibration_at_Γ_in_cm⁻¹": null, "highest_vibration_at_Γ_without_the_longitudinal_shift_in_cm⁻¹": null, "highest_vibration_at_Γ_with_the_longitudinal_shift_in_cm⁻¹": null}, "structure": {"cell": {"a": 4.181}, "sites": [["K", "1a", 0, 0, 0], ["Co", "1b", 0.5, 0.5, 0.5], ["F", "3c", 0, 0.5, 0.5]], "relaxed_in": "revPBE", "starting_structure": "a measured one from the Crystallography Open Database"}, "notes_on_the_results": {"notes": ["Permittivity: no result. This run in revPBE, on its own k-mesh, didn't regain the gap that the ground state's run has."]}, "run_times": {"this_calculation": ["Our DFT code, revPBE DFPT Γ-point phonons, permittivity and Born charges with their ground state, stopped by an error (10 atoms, 196 k-points, spin-polarised): 21 s on 16 vCPUs (Intel Xeon)."]}}